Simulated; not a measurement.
{"formula": "Pb2SnCl6", "space_group": "P4_2/mnm", "property": "relaxed structure and formation energy", "method": {"name": "r²SCAN+rVV10", "program": "dft"}, "notes": ["A learned potential took the relaxation's first steps, and DFT finished it. No distortion of lower symmetry was looked for, except any that an order of spins or orbitals brings, so the crystal may be unstable against one.", "The values with spin–orbit coupling rest on a further run, with no atom moved. All the others leave it out. In our tests on four compounds of Pb, formation energies lay 0.12 eV per atom below measured enthalpies on average without the coupling, and 0.03 below with it.", "The hull is built from a list of measured and predicted phases of these elements, in the same method. Most of those were relaxed by a learned potential and then loosely by DFT, which in a few left the potential's cell as it was.", "Without spin–orbit coupling, which lowers free atoms of Tl, Pb, Bi and Po, the cohesive energy is too high.", "A label such as Cl1 counts that element's sites, in the structure's order.", "The formation energy is relative to fcc Pb, grey Sn and Cl₂ molecules.", "Our list of phases has no other structure of this formula, so none was compared.", "Without spin–orbit coupling, the gap in r²SCAN+rVV10 of a halide of Tl or Pb is typically about 10% too narrow.", "With spin–orbit coupling a gap in r²SCAN+rVV10 is usually too narrow, so it needn't be nearer the real one than the gap without."], "values": {"formation_energy_eV_per_atom": -1.298, "energy_above_hull_meV_per_atom": 84, "cohesive_energy_eV_per_atom": 3.25, "band_gap_eV": 2.75, "gap_is_direct": true, "least_direct_gap_eV": 2.75, "density_g_per_cm3": 4.24, "volume_Å3_per_atom": 32.43, "magnetic_order": "none", "formation_energy_with_spin_orbit_eV_per_atom": -1.224, "band_gap_with_spin_orbit_eV": 2.19, "least_direct_gap_with_spin_orbit_eV": 2.19, "dimensions_of_bonding": 3, "is_polar": false, "nearest_neighbours_Å": {"Sn–Cl": 2.81, "Pb–Cl": 2.86}, "neighbours": {"Pb": "6 Cl (2 at 2.86, 2 at 2.89 and 2 at 2.90 Å) [PbCl₆ octahedron, angles 80 to 99°]", "Sn": "6 Cl (2 at 2.81 and 4 at 2.84 Å) [SnCl₆ octahedron, angles 82 to 98°]", "Cl1": "1 Sn at 2.81 Å and 2 Pb at 2.89 Å", "Cl2": "1 Sn at 2.84 Å and 2 Pb at 2.86 and 2.90 Å"}, "lowest_mixture_of_other_formulas": [{"formula": "PbCl2", "space_group": "Pnma", "share_of_atoms": 0.667, "formation_energy_eV_per_atom": -1.464, "structure_is_from": "the Materials Project"}, {"formula": "SnCl2", "space_group": "Pnma", "share_of_atoms": 0.333, "formation_energy_eV_per_atom": -1.218, "structure_is_from": "the Materials Project"}], "energy_above_that_mixture_meV_per_atom": 84}, "structure": {"cell": {"a": 6.676, "c": 13.097}, "sites": [["Pb", "4e", 0, 0, 0.3337], ["Sn", "2a", 0, 0, 0], ["Cl", "4f", 0.2981, 0.2981, 0], ["Cl", "8j", 0.3033, 0.3033, 0.3359]], "relaxed_in": "r²SCAN+rVV10", "before_relaxation": {"source": "a calculated one from the Alexandria database", "space_group": "P4_2/mnm", "cell": {"a": 6.78, "c": 13.232}, "sites": [["Pb", "4e", 0, 0, 0.3337], ["Sn", "2a", 0, 0, 0], ["Cl", "4f", 0.2987, 0.2987, 0], ["Cl", "8j", 0.3039, 0.3039, 0.336]]}}, "notes_on_the_results": {"notes": ["Through its 6 Cl, Pb shares edges with 1 Pb and 1 Sn, and corners with 4 Pb (Pb–Cl–Pb 129°) and 4 Sn. Through its 6 Cl, Sn shares edges with 2 Pb, and corners with 8 Pb.", "The relaxed crystal is itself among the listed phases, one from Alexandria.", "No moments survive from a start with parallel spins.", "The band gap is direct, at Γ."], "on_the_method": {"known_error": "On compounds with a large volume per atom in our tests, it missed measured formation enthalpies by 0.06 eV per atom and volumes by 1.7% on average. Its competing phases and elements may have used any of our builds. Put on one zero, their energies agreed within 0.13 meV per atom in nine of ten, but about one magnetic run in fifty ended in another state."}}, "run_times": {"relaxation_and_ground_state": ["The learned potential PET-MAD, first guess at the structure, which DFT may not use (18 atoms): 12 s on 4 vCPUs (AMD EPYC).", "r²SCAN+rVV10 single point, 3 runs (18 atoms): from 14 s (18 k-points) to 34 s (16 k-points, spin-polarised) on 4 vCPUs (Intel Xeon), summing to 79 s.", "r²SCAN+rVV10 relaxation (18 atoms, 16 k-points, 4 steps): 10 s on 16 vCPUs (Intel Xeon).", "r²SCAN+rVV10 single point with band energies (18 atoms, 16 k-points, bands at 30 k-points): 14 s on 16 vCPUs (Intel Xeon).", "r²SCAN+rVV10 single point with band energies (18 atoms, 16 k-points, bands at 7 k-points): 18 s on 4 vCPUs (Intel Xeon).", "r²SCAN+rVV10+SOC single point with band energies, 2 runs (18 atoms, 18 k-points): 13 s (with a search for the band edges over many further k-points) and 17 s (bands at 8 k-points) on 16 vCPUs (Intel Xeon).", "Together these used 22 vCPU-minutes."]}}